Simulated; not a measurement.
{"formula": "TaNbSe3", "space_group": "Ama2", "property": "band gap", "method": {"name": "HSE06, without phonons or spin–orbit coupling, but for the values that name the coupling", "program": "dft", "known_error": "In our tests HSE06 closed several narrow gaps, of up to 0.3 eV, and an optical one of 0.75 eV. A zero can also be false where the real crystal has a lower symmetry."}, "notes": ["The calculation keeps the crystal's symmetry, so it could miss a gap that needs orbitals or charges to order, or atoms to pair."], "structure": {"cell": {"a": 3.482, "b": 19.875, "c": 6.208}, "sites": [["Ta", "4b", 0.25, 0.1658, 0], ["Nb", "4b", 0.25, 0.3365, 0.1151], ["Se", "4b", 0.25, 0.0743, 0.7133], ["Se", "4b", 0.25, 0.2398, 0.3938], ["Se", "4b", 0.25, 0.4025, 0.7224]], "relaxed_in": "r²SCAN+rVV10", "starting_structure": "a calculated one from the Alexandria database"}, "values": {"band_gap_eV": 0.0, "band_gap_with_spin_orbit_eV": 0.0}, "ground_state": {"method": "r²SCAN+rVV10", "program": "dft", "energy_above_hull_meV_per_atom": 81, "band_gap_eV": 0.0, "band_gap_with_spin_orbit_eV": 0.0, "magnetic_order": "none"}, "notes_on_the_results": {"notes": ["The valence and conduction bands overlap, by at least 0.50 eV.", "When HSE06 is made self-consistent with spin–orbit coupling, any gap is still under 0.05 eV."]}, "run_times": {"this_property": ["HSE06 single point with band energies (10 atoms, 72 k-points, bands at 9 k-points): 44 s on 16 vCPUs (Intel Xeon).", "HSE06 single point (10 atoms, 72 k-points): 58 s on 16 vCPUs (Intel Xeon).", "HSE06+SOC single point with band energies (10 atoms, 72 k-points, bands at 3 k-points): 4.8 min on 32 vCPUs (Intel Xeon).", "Together these used 3.0 vCPU-hours."]}}